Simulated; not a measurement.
{"step": "Ir(acac)(CO)2* + O* → Ir(acac)(CO)* + CO2*", "abbreviations": {"acac": "acetylacetonate, C5H7O2"}, "face": "Ir(211)", "about": "Part of a network of reactions for the thermal atomic layer deposition of Ir on itself. The slab was cut from the crystal at rev-vdW-DF2's lattice (a = 3.859 Å), and is 8.5 Å thick, with its lowest 50% of atoms held. It has (111) terraces three atoms wide, between (100) steps. In rev-vdW-DF2's tests of this slab with Cl, CO and an adatom, a finer k-mesh than the energies' moved an energy of adsorption by up to 0.008 eV (0.4%), a wider cell (where the site was the same) by 0.009 eV (0.5%), and more held layers by 0.02 eV (1.2%), where the percentages are of those energies' mean size.", "method": "Plane-wave PAW DFT in our DFT code. rev-vdW-DF2 made the structures and vibrations, from starts that learned potentials proposed, and r²SCAN+rVV10, optB88-vdW and RPBE are single points on those structures. optB88-vdW is close kin to rev-vdW-DF2, so their agreement shows little, and RPBE has no dispersion, so it binds large fragments too weakly. A star marks what is adsorbed. Each fragment is alone in its cell on a clean face, where a film that grows is crowded and rough. Energies are electronic, with no zero-point energy unless they say so. The slab is Ir120, with its lowest 60 atoms held, in a cell of 1.82 nm² by 25 Å, with a dipole correction. Its k-mesh is 2×2 shifted for structures and 2×2 shifted for energies, which are extrapolated from a Gaussian smearing of 0.2 eV. Each energy had a search for lower electronic states. rev-vdW-DF2's also tested for a magnet, and the other methods have spin only where it found one. Wavenumbers are with the slab held still, so by the reduced mass the stretch of a bond to one of its atoms is too low, by up to about half where that atom is much the lighter. Reactants and products are each at their lowest found, and apart, from runs that aren't among those timed here. For a metal complex that any cycle doses, a whole silane, H2, O2, O3 and N2O, that is only among the forms in which it lands from the gas. Atoms count as bonded within 1.22 times the sum of their covalent radii plus 0.1 Å, and hollows of different stacking aren't told apart.", "search": "The learned potential PET-MAD began 36 scans and 80 guesses with the bonds half made, and refined the lowest. Another learned potential climbed from 32 copies of the lowest tops. DFT tried 1 of the lowest paths, and a lower one may exist. Moves between sites and conformers are taken to be faster than the step. One calculator jumped between all these structures, which is the likely cause of any warning on its trajectory's energy.", "known_errors": ["Against 15 barriers of small molecules on Ru, Rh, Ir and NiAl, derived from measurements (three are those of functionals that match molecular beams, one of them RPBE), the mean absolute error was 0.41 eV (46% of the mean size) in rev-vdW-DF2, 0.50 (55%) in r²SCAN+rVV10, 0.35 (39%) in optB88-vdW and 0.16 (18%) in RPBE. On average rev-vdW-DF2 put the 7 from the gas 0.56 eV (77%) too low, the 5 splittings on the surface 0.29 eV (31%) too low and the 3 recombinations 0.28 eV (22%) too high. In rev-vdW-DF2, 29 differences between them of over 0.2 eV (0.87 on average) were 58% off, and 86% had the right sign. So rev-vdW-DF2 missed our pass mark (0.2 eV and 25%, with differences under 50% off and 85% right in sign). RPBE met it. Trends between faces are barely tested. No measured case had a halogen, a precursor or a large ligand, or was on Mo or a silicide.", "In all 26 whole reactions that were checked against tabulated enthalpies (of metal halides, carbonyls and RuO₄), all four methods put the way from the gaseous precursor to the film too far uphill, by a mean 1.6 to 1.9 eV a molecule (47% to 57% of the mean size). Their spread doesn't show this error, and how it's shared among the steps is unknown.", "A random 162 steps were searched again on PET-MAD alone, about three times as hard and from another seed. In rev-vdW-DF2 its top was over 0.1 eV lower (about 14% of a typical barrier) in 24, and that much higher in 11. Only 10 of the lower ones were converged saddles that lead to the products, and those were at most 0.5 eV lower.", "As a test of the program alone, VASP made r²SCAN+rVV10 single points on the same structures for 1099 steps of smaller fragments without spin. Its barriers differed from our DFT code's by a mean 0.004 eV (0.6% of their mean size), and by at most 0.03."], "outcome": "On the lowest proposed path DFT couldn't converge this step's saddle, so the barrier is only an estimate, which may be too high or too low. The top is no stationary point: DFT relaxed it with its reacting coordinates held where PET-MAD's path was highest, and with springs on any other bond within the adsorbate that was about to part. ", "reaction_energy_eV": {"rev-vdW-DF2": 0.69, "r²SCAN+rVV10": 0.77, "optB88-vdW": 0.72, "RPBE": 0.54, "range": "0.23 eV, 34% of their mean size (0.08 eV without RPBE)", "signs": "agree"}, "in_rev-vdW-DF2": {"apart": {"Ir(acac)(CO)2*": "Ir to 5 Ir; C to 1 Ir (×3); O to 1 Ir", "O*": "O to 2 Ir", "Ir(acac)(CO)*": "Ir to 5 Ir; C to 1 Ir (×2); O to 1 Ir", "CO2*": "C to 1 Ir; O to 1 Ir"}, "at_the_top": {"bonds_to_the_slab_Å": {"Ir1–Ir(s)": [2.59, 2.73, 2.75, 2.76, 2.89], "O7–Ir(s)": [2.1], "C8–Ir(s)": [2.19], "C16–Ir(s)": [2.03], "O20–Ir(s)": [2.04, 2.1]}, "own_bonds_Å": {"C2–C6": 1.49, "C6–O7": 1.27, "C6–C8": 1.45, "C8–C10": 1.48, "C10–C11": 1.5, "Ir1–O15": 2.12, "C10–O15": 1.26, "Ir1–C16": 2.05, "C16–O17": 1.18, "Ir1–C18": 2.0, "C18–O19": 1.17}, "bader_charge_e": -0.84, "bader_charges_e": {"Ir1": 0.47, "C2": 0.01, "C6": 0.78, "O7": -1.07, "C8": -0.14, "C10": 0.83, "C11": 0.01, "O15": -1.05, "C16": 0.79, "O17": -1.07, "C18": 1.09, "O19": -1.09, "O20": -0.76}, "work_function_eV": {"clean": 5.53, "with_it": 5.18}, "d_band_centre_of_the_bonded_atoms_when_clean_eV": -2.08, "largest_move_of_a_slab_atom_Å": 0.12, "wavenumbers_cm-1": "299i 17 44 57 62 84 90 99 111 118 134 145 178 210 214 226 262 269 282 299 303 360 371 397 410 427 448 500 508 576 593 606 626 781 865 930 969 986 997 1009 1171 1221 1328 1333 1366 1385 1391 1414 1416 1460 1511 1784 1877 2910 2934 2992 2995 2998 3055 3056"}}, "notes": ["Whatever has over nine atoms other than H is in a wider cell than the rest. Each energy is taken against its own cell's clean slab."], "run_times": ["a search for a fragment's poses with the learned potential PET-MAD (139 atoms): 2,344 s on 16 vCPUs (Intel Xeon).", "a search for a step's saddles with the learned potential PET-MAD (140 atoms): 11,618 s on 16 vCPUs (Intel Xeon).", "rev-vdW-DF2 search for a saddle and its ends in our DFT code, with the learned potential PET-MAD choosing the steps (140 atoms): 6,154 s on 16 vCPUs (Intel Xeon).", "rev-vdW-DF2 relaxation of a slab in our DFT code (120 atoms): 117 s on 16 vCPUs (AMD EPYC).", "rev-vdW-DF2 single point on a slab in our DFT code, with a search for lower electronic states, 3 runs (120 to 140 atoms): 74 to 1,263 s each on 16 vCPUs (AMD EPYC, Intel Xeon).", "r²SCAN+rVV10 single point on a slab in our DFT code, with a search for lower electronic states, 2 runs (120 to 140 atoms): 294 to 363 s each on 16 vCPUs (AMD EPYC).", "optB88-vdW single point on a slab in our DFT code, with a search for lower electronic states, 2 runs (120 to 140 atoms): 106 to 327 s each on 16 vCPUs (AMD EPYC, Intel Xeon).", "RPBE single point on a slab in our DFT code, with a search for lower electronic states, 2 runs (120 to 140 atoms): 75 to 81 s each on 16 vCPUs (AMD EPYC).", "searches for saddles and their ends with a learned potential, and not DFT (140 atoms): 20 s on one shared H100.", "rev-vdW-DF2 force constants of an adsorbate by finite differences in our DFT code, 4 runs (140 atoms): 1,238 to 2,275 s each on 16 vCPUs (AMD EPYC, Intel Xeon)."]}